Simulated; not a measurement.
{"formula": "MgGe2Se3", "space_group": "Immm", "property": "infrared spectrum", "method": {"name": "r²SCAN, from the harmonic vibrations at Γ and the Born charges", "program": "dft", "known_error": "In our tests of r²SCAN on 200 measured infrared and Raman lines of 41 crystals, half of the frequencies were within 1.6% and nine in ten within 7%, soft ones worst, but no intensity was compared with a measurement."}, "notes": ["By symmetry, the optical modes are 2Ag + 2B2g + 2B3g, seen in Raman spectra alone; and 3B1u + 3B2u + 3B3u, seen in infrared spectra alone.", "Only a few kinds of bond are examined in naming a mode's motion, so it may also stretch others.", "The lines are at their harmonic, transverse frequencies, and a negative one is imaginary. Stability away from Γ wasn't calculated. Intensities are areas, averaged over directions and for a mole of the formula as it's written. A relative one has the largest as 100, and is null where symmetry forbids the line. Brackets give the direction of the field that is absorbed. Only the main shares of the kinetic energy are given."], "caution": "Some of these results are doubtful; see the notes after them.", "structure": {"cell": {"a": 3.962, "b": 5.588, "c": 11.849}, "sites": [["Mg", "2a", 0, 0, 0], ["Ge", "4i", 0, 0, 0.335], ["Se", "2d", 0.5, 0, 0.5], ["Se", "4j", 0.5, 0, 0.1613]], "relaxed_in": "r²SCAN", "starting_structure": "a calculated one from the Alexandria database"}, "values": {"infrared_active_lines": 9, "strongest_line_cm-1": null, "as_calculated_for_the_unstable_structure": {"strongest_line_cm-1": null, "its_intensity_km_per_mol": null, "total_intensity_km_per_mol": 7055, "highest_polar_longitudinal_frequency_cm-1": 248, "lines": [{"frequency_cm-1": -101, "symmetry": "B2u (∥ b)", "relative_intensity": 100, "raman_active": false, "kinetic_energy": "Ge 55%, Se 45%"}, {"frequency_cm-1": -61, "symmetry": "B3u (∥ a)", "relative_intensity": 61, "raman_active": false, "kinetic_energy": "Ge 62%, Se 38%"}, {"frequency_cm-1": -61, "symmetry": "B3g", "relative_intensity": null, "raman_active": true, "kinetic_energy": "Ge 61%, Se 39%"}, {"frequency_cm-1": 52, "symmetry": "B1u (∥ c)", "relative_intensity": 55, "raman_active": false, "kinetic_energy": "Ge 53%, Se 42%"}, {"frequency_cm-1": 64, "symmetry": "B2g", "relative_intensity": null, "raman_active": true, "kinetic_energy": "Ge 90%"}, {"frequency_cm-1": 92, "symmetry": "B3g", "relative_intensity": null, "raman_active": true, "kinetic_energy": "Se 61%, Ge 39%"}, {"frequency_cm-1": 108, "symmetry": "B2u (∥ b)", "relative_intensity": 0, "raman_active": false, "kinetic_energy": "Se 67%, Mg 23%"}, {"frequency_cm-1": 116, "symmetry": "B2g", "relative_intensity": null, "raman_active": true, "kinetic_energy": "Se 90%"}, {"frequency_cm-1": 122, "symmetry": "B3u (∥ a)", "relative_intensity": 3, "raman_active": false, "kinetic_energy": "Se 88%"}, {"frequency_cm-1": 140, "symmetry": "Ag", "relative_intensity": null, "raman_active": true, "kinetic_energy": "Ge 65%, Se 35%"}, {"frequency_cm-1": 141, "symmetry": "B1u (∥ c)", "relative_intensity": 0, "raman_active": false, "kinetic_energy": "Se 95%"}, {"frequency_cm-1": 144, "symmetry": "Ag", "relative_intensity": null, "raman_active": true, "kinetic_energy": "Se 65%, Ge 35%"}, {"frequency_cm-1": 169, "symmetry": "B2u (∥ b)", "relative_intensity": 6, "raman_active": false, "kinetic_energy": "Mg 71%, Se 29%", "motion": "stretches Mg–Se"}, {"frequency_cm-1": 190, "symmetry": "B3u (∥ a)", "relative_intensity": 11, "raman_active": false, "kinetic_energy": "Mg 83%, Se 15%", "motion": "stretches Mg–Se"}, {"frequency_cm-1": 216, "symmetry": "B1u (∥ c)", "relative_intensity": 8, "raman_active": false, "kinetic_energy": "Mg 84%", "motion": "stretches Mg–Se"}]}}, "ground_state": {"method": "r²SCAN", "program": "dft", "energy_above_hull_meV_per_atom": 106, "magnetic_order": "none"}, "notes_on_the_results": {"notes": ["The mode at 101i cm⁻¹ would give the strongest line if its frequency were real. No line or strength counts as a value, since the structure is unstable.", "The Born charges, as means over directions and each element's atoms, are 3.09 for Mg, 5.86 for Ge and −4.93 for Se. A line's dipole needn't follow from the mean Born charges, since their principal values run from 2.32 to 3.84 for Mg, from 4.53 to 7.30 for Ge and from −7.41 to −2.11 for Se.", "An imaginary frequency means that in r²SCAN the crystal would distort along that vibration. Moving the atoms along the vibration at 101i cm⁻¹ would lower the space group to Imm2.", "The remaining notes are on the crystal's structure and ground state.", "At its size, the gap in r²SCAN is typically 20 to 40% too narrow, by our tests, and can be under half the real one."]}, "run_times": {"this_property": ["r²SCAN DFPT Γ-point phonons, permittivity and Born charges with their ground state (6 atoms, 200 k-points, 1,350-point k-mesh for the density and further k-points of its own for the field's response): 58 s on 16 vCPUs (Intel Xeon)."]}}